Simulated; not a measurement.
{"formula": "MgCr2O(PO4)2", "space_group": "Pnma", "property": "electric field gradients and quadrupole couplings", "method": {"name": "r²SCAN+U (U = 1 eV on Cr)", "program": "dft", "known_error": "In our tests on 74 crystals, none a known magnet or with a U, 83 quadrupole couplings lay typically 10% from the measured ones, but small ones can be far off, and in four salts with nearly degenerate d orbitals Fe's Mössbauer splittings were mostly 1.6 to 3 times too large."}, "notes": ["The gradients are for atoms at rest. Vzz is the tensor's principal value of largest size. A coupling is the size of eQVzz/h, for the isotope's tabulated quadrupole moment Q (Stone, IAEA, INDC(NDS)-0833, 2021). A site's number counts its element's sites in the structure's order.", "The gradients are those of the magnetic state, whose order, uneven filling of the orbitals or slight distortion can give a site a gradient or an asymmetry that the structure's symmetry forbids. Where it makes a site's atoms differ, the largest is given. An NQR line leaves out the hyperfine field of that order, which would split it.", "The remaining notes are on the crystal's structure and ground state.", "In our tests on oxides, the gap in r²SCAN with a U missed measured ones by 0.5 eV on average, and was about as often too wide as too narrow.", "r²SCAN+U can choose the wrong magnetic order, or give one to a crystal that really has none."], "caution": "Some of these results are doubtful; see the notes after them.", "structure": {"cell": {"a": 13.967, "b": 6.223, "c": 7.086}, "sites": [["Mg", "4c", 0.2216, 0.25, 0.0833], ["Cr", "4a", 0, 0, 0], ["Cr", "4c", 0.1241, 0.25, 0.6415], ["P", "4c", 0.3087, 0.25, 0.6112], ["P", "4c", 0.4257, 0.25, 0.1309], ["O", "4c", 0.0021, 0.25, 0.5153], ["O", "4c", 0.056, 0.25, 0.8723], ["O", "4c", 0.2364, 0.25, 0.4469], ["O", "4c", 0.2456, 0.25, 0.7916], ["O", "4c", 0.4733, 0.25, 0.3297], ["O", "8d", 0.1321, 0.5396, 0.1105], ["O", "8d", 0.1444, 0.5611, 0.6201]], "relaxed_in": "r²SCAN+U (U = 1 eV on Cr)", "starting_structure": "a calculated one from the Materials Project"}, "values": {"sites": {"Mg": {"Vzz_1e21_V_per_m2": 0.47, "asymmetry": 0.53, "Vzz_axis": "at 22° to its shortest bond (to O)", "isotope": "25Mg", "quadrupole_coupling_size_MHz": 2.27, "highest_NQR_line_MHz": 0.648}, "Cr1": {"Vzz_1e21_V_per_m2": -6.11, "asymmetry": 0.42, "isotope": "53Cr", "quadrupole_coupling_size_MHz": 22.1, "highest_NQR_line_MHz": 11.4}, "Cr2": {"Vzz_1e21_V_per_m2": -1.18, "asymmetry": 0.25, "isotope": "53Cr", "quadrupole_coupling_size_MHz": 4.28, "highest_NQR_line_MHz": 2.16}, "P1": {"Vzz_1e21_V_per_m2": 1.32, "asymmetry": 0.33}, "P2": {"Vzz_1e21_V_per_m2": -2.69, "asymmetry": 0.6}, "O1": {"Vzz_1e21_V_per_m2": 10.2, "asymmetry": 0.08, "isotope": "17O", "quadrupole_coupling_size_MHz": 6.33, "highest_NQR_line_MHz": 1.9}, "O2": {"Vzz_1e21_V_per_m2": -7.44, "asymmetry": 0.08, "isotope": "17O", "quadrupole_coupling_size_MHz": 4.61, "highest_NQR_line_MHz": 1.38}, "O3": {"Vzz_1e21_V_per_m2": 8.53, "asymmetry": 0.96, "isotope": "17O", "quadrupole_coupling_size_MHz": 5.28, "highest_NQR_line_MHz": 1.41}, "O4": {"Vzz_1e21_V_per_m2": 8.48, "asymmetry": 0.96, "isotope": "17O", "quadrupole_coupling_size_MHz": 5.25, "highest_NQR_line_MHz": 1.4}, "O5": {"Vzz_1e21_V_per_m2": -9.31, "asymmetry": 0.81, "isotope": "17O", "quadrupole_coupling_size_MHz": 5.76, "highest_NQR_line_MHz": 1.57}, "O6": {"Vzz_1e21_V_per_m2": 8.88, "asymmetry": 0.82, "isotope": "17O", "quadrupole_coupling_size_MHz": 5.5, "highest_NQR_line_MHz": 1.5}, "O7": {"Vzz_1e21_V_per_m2": 8.22, "asymmetry": 0.84, "isotope": "17O", "quadrupole_coupling_size_MHz": 5.09, "highest_NQR_line_MHz": 1.38}}}, "ground_state": {"method": "r²SCAN+U", "program": "dft", "energy_above_hull_meV_per_atom": 40, "magnetic_order": "ferromagnetic", "kind_of_order_is_decided_in_this_method": false}, "notes_on_the_results": {"notes": ["Where the asymmetry is near 1, Vzz's sign and axis say little.", "The remaining notes are on the crystal's structure and ground state.", "The magnetic order is undecided, since the lowest states are too close to rank with confidence."]}, "run_times": {"this_property": ["r²SCAN+U single point with electric field gradients (56 atoms, 64 k-points, spin-polarised): 79 s on 16 vCPUs (AMD EPYC)."]}}